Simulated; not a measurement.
{"formula": "CoTiTeO6", "space_group": "P-31c", "property": "lattice thermal conductivity", "of": {"temperature_K": 600}, "method": {"name": "the phonons' Boltzmann equation with three-phonon, four-phonon and isotope scattering but none by spins, and wave-like tunnelling between branches, on forces from r²SCAN+U", "program": "The DFT code, phono3py 4.13 and FourPhonon 1.3, with our own scripts for the force constants", "known_error": "In our test of r²SCAN near 300 K on 7 crystals with such strongly damped phonons, it was typically a factor of 1.4 from the measured value, and mostly too low. None of those was a metal or a magnet, or held hydrogen."}, "notes": ["The crystal is taken as perfectly ordered, and any mixing of its elements on one kind of site, as in a solid solution, would usually lower the conductivity, and greatly if their masses differ widely.", "The conductivity is a mean over directions, for the perfect lattice as it is at 0 K, whether or not that survives to this temperature.", "The force constants were fitted to the forces in 78 randomly displaced supercells, with Born charges found by perturbation theory with PBEsol+U, on the crystal as relaxed in that, with a U of 3.32 eV on Co.", "The forces are those of the antiferromagnetic state that was calculated, at 0 K. Heat that the spins carry is left out, and so is their scattering of phonons. That scattering would lower the lattice's part, above all where the spins are disordered. In our test at 300 K, MnF₂, MnO and MnTe, and NiO and Fe₂O₃ with a U, came out at 0.7 to 1.4 times their measured conductivities, but Cr₂O₃ at 3.4 times.", "The strongest bonds set the cubic forces' share, which says little of a loosely held atom.", "The carriers' medians are weighted by the heat that each mode carries, and that of the free path needn't be the product of the other two. These medians follow whichever modes still carry the heat, so more scattering can raise them.", "Branches are counted from the lowest at each wavevector.", "The phonons' mesh has 405 wavevectors, and a listed mode's share of the heat is that of all its equivalent wavevectors together. The modes nearest Γ also stand for the longer waves that the mesh misses, so their shares, and those of the lowest frequencies, depend on the mesh.", "Tunnelling between branches is in the conductivity, and is left out of the shares of the heat and of the medians.", "The heat capacity and the diffusivity too are the vibrations' alone.", "Wavevectors q are in the reciprocal axes of the conventional cell.", "The values leave out spin–orbit coupling.", "The remaining notes are on the crystal's structure and ground state.", "In our tests on oxides, the gap in r²SCAN with a U missed measured ones by 0.5 eV on average, and was about as often too wide as too narrow.", "r²SCAN+U can choose the wrong magnetic order, or give one to a crystal that really has none."], "caution": "Some of these results are doubtful; see the notes after them.", "values": {"conductivity_W_per_m_K": 3.3, "conductivity_by_axis_W_per_m_K": {"a": 3.5, "b": 3.5, "c": 2.9}, "isotopically_pure_conductivity_W_per_m_K": 3.3, "conductivity_in_100_nm_grains_W_per_m_K": 2.7, "conductivity_by_axis_within_one_100_nm_grain_W_per_m_K": {"a": 2.9, "b": 2.9, "c": 2.4}, "frequency_below_which_heat_is_carried_in_100_nm_grains_cm-1": {"50%": 86, "90%": 296}, "percent_of_heat_by_the_lowest_three_branches_in_100_nm_grains": 58, "lattice_thermal_diffusivity_mm2_per_s": 0.97, "isochoric_heat_capacity_MJ_per_m3_K": 3.4, "heat_carriers": {"median_free_path_nm": 12, "median_speed_km_per_s": 3.3, "median_lifetime_ps": 3.6, "percent_of_heat_capacity_that_carries_half_the_heat": 0.73}, "frequency_below_which_heat_is_carried_cm-1": {"50%": 71, "90%": 264}, "percent_of_heat_by_frequency_cm-1": {"0 to 50": 22, "50 to 100": 45, "100 to 150": 14, "150 to 200": 6, "200 to 250": 1, "250 to 300": 3, "300 to 350": 2, "350 to 400": 1, "over 400": 5}, "percent_of_heat_by_branch": {"1": 14, "2": 30, "3": 21, "4": 7, "5": 5, "6": 2, "7 to 54": 21}, "modes_that_carry_the_most_heat": [{"branch": 3, "at": "q = (1/9, 0, 0)", "equivalent_wavevectors": 6, "frequency_cm-1": 61, "speed_km_per_s": 7.1, "lifetime_ps": 8.9, "percent_of_heat": 9.1}, {"branch": 2, "at": "q = (1/9, 0, 1/5)", "equivalent_wavevectors": 12, "frequency_cm-1": 40, "speed_km_per_s": 3.5, "lifetime_ps": 17, "percent_of_heat": 7.0}, {"branch": 2, "at": "q = (1/9, 0, 0)", "equivalent_wavevectors": 6, "frequency_cm-1": 30, "speed_km_per_s": 3.5, "lifetime_ps": 25, "percent_of_heat": 6.1}, {"branch": 3, "at": "q = (1/9, 0, 1/5)", "equivalent_wavevectors": 12, "frequency_cm-1": 70, "speed_km_per_s": 6.3, "lifetime_ps": 4.0, "percent_of_heat": 5.3}, {"branch": 3, "at": "q = (0, 0, 1/5)", "equivalent_wavevectors": 2, "frequency_cm-1": 41, "speed_km_per_s": 5.4, "lifetime_ps": 20, "percent_of_heat": 3.7}, {"branch": 2, "at": "q = (1/9, 0, 2/5)", "equivalent_wavevectors": 12, "frequency_cm-1": 60, "speed_km_per_s": 3.3, "lifetime_ps": 12, "percent_of_heat": 3.5}, {"branch": 1, "at": "q = (1/9, 0, 1/5)", "equivalent_wavevectors": 12, "frequency_cm-1": 38, "speed_km_per_s": 3.3, "lifetime_ps": 6.1, "percent_of_heat": 2.3}, {"branch": 5, "at": "q = (1/9, 1/9, 1/5)", "equivalent_wavevectors": 6, "frequency_cm-1": 108, "speed_km_per_s": 6.0, "lifetime_ps": 3.1, "percent_of_heat": 1.5}], "heat_capacity_weighted_anharmonic_linewidth_percent_of_frequency": 4.3, "cubic_forces_at_classical_thermal_displacements_percent_of_harmonic": 18, "four_phonon_percent_of_heat_carrying_phonons_scattering": 10, "tunnelling_percent_of_conductivity": 16}, "structure": {"cell": {"a": 5.093, "c": 8.925}, "sites": [["Co", "2b", 0, 0, 0], ["Ti", "2c", "1/3", "2/3", 0.25], ["Te", "2d", "2/3", "1/3", 0.25], ["O", "12i", 0.006, 0.358, 0.6333]], "relaxed_in": "r²SCAN+U (U = 2.3 eV on Co and 1.4 eV on Ti)", "starting_structure": "a calculated one from the Alexandria database"}, "ground_state": {"method": "r²SCAN+U", "program": "dft", "energy_above_hull_meV_per_atom": 51, "magnetic_order": "antiferromagnetic"}, "notes_on_the_results": {"notes": ["The conductivity would be 11% higher without four-phonon scattering, and 1% higher in the relaxation-time approximation.", "Our own correction for the longest sound waves, which phono3py's mesh samples poorly, gives 13% of the conductivity.", "The grains' walls are taken to scatter every phonon. The conductivity in grains includes 0.53 W/(m K) of tunnelling, which was calculated again with the walls' scattering added to the modes' widths. The values by axis within one grain include tunnelling.", "Tunnelling isn't calculated again for the mean values without four-phonon scattering and with one isotope of each element, but is held at 0.53 W/(m K).", "By the fitted force constants, the lowest optical mode at Γ is 85 cm⁻¹, moving the atoms mostly perpendicular to c, with 50% of its kinetic energy on Te, 32% on O and 18% on Ti; and the lowest mode of the waves that double the cell, at A, is 56 cm⁻¹, moving the atoms mostly perpendicular to c, with 42% of its kinetic energy on Te, 30% on O, 16% on Ti and 13% on Co. A mode can be low because its atoms are heavy, so these shares needn't show which atom is held most loosely.", "At 600 K its phonons are strongly damped. Heat then also shifts their frequencies, which is left out, and can change the value by a third or more.", "A separate calculation of its harmonic spectrum, by frozen waves, found no imaginary mode at its own wavevectors."]}, "run_times": {"this_property": ["Drawing of randomly displaced supercells: 2 s on 4 vCPUs (AMD EPYC).", "r²SCAN+U single point, 82 runs (spin-polarised): from 18 s (54 atoms, 6 k-points) to 87 s (90 atoms, 6 k-points) on 16 vCPUs, summing to 58 min.", "PBEsol+U single point, 4 runs (18 atoms, 48 k-points, spin-polarised): from 10 s (light settings) to 12 s on 4 vCPUs (AMD EPYC), summing to 43 s.", "PBEsol+U single point (18 atoms, 320 k-points, spin-polarised): 11 s on 16 vCPUs (AMD EPYC).", "PBEsol+U search for the lowest filling of the orbitals, 2 runs (18 atoms, 18 k-points, spin-polarised, light settings): 7 to 38 s each on 4 vCPUs (AMD EPYC).", "PBEsol+U relaxation (18 atoms, 48 k-points, spin-polarised, 6 steps): 12 s on 16 vCPUs (AMD EPYC).", "PBEsol+U single point with band energies, 3 runs (18 atoms, 320 k-points, spin-polarised): from 15 s (bands at 9 k-points) to 21 s (bands at 15 k-points) on 16 vCPUs (AMD EPYC), summing to 54 s.", "PBEsol+U DFPT permittivity and Born charges with their ground state (18 atoms, 75 k-points, further k-points of its own for the field's response, spin-polarised): 66 s on 16 vCPUs (AMD EPYC).", "phono3py and FourPhonon, phonon Boltzmann transport with three-phonon scattering and randomly sampled four-phonon processes, after a fit of force constants to given forces (18 atoms, 405 three-phonon q-points): 4.7 min on 16 vCPUs (AMD EPYC).", "Together these used 17 vCPU-hours."]}}